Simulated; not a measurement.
{"formula": "Rb2MgPaS4", "space_group": "P2/m", "property": "Bader charges", "method": {"name": "r²SCAN+rVV10, with Bader's analysis of the density", "program": "our DFT code", "known_error": "In our tests on over 100 crystals, our DFT code's and VASP's mean charges of an element differed by 0.01 e in the median, and by about 0.3 e at most, in perchlorates, where our DFT code's match a calculation with all the electrons."}, "notes": ["Sites are numbered by element in the order of the structure's list, and are given only where an element's atoms differ by 0.05 e or more.", "A Bader charge is not an oxidation state: in a salt it's usually smaller, and in an alloy it also counts how the atoms share the space.", "Our own script averages the atoms' charges, and gives any maximum of the density on a bond between two like atoms of a non-metal or metalloid to those atoms.", "The remaining notes are on the crystal's structure and ground state.", "A partly filled 5f shell has several states in r²SCAN, and a calculation can end in one that is up to 0.1 eV per atom above the lowest, with another gap and another ranking of the magnetic orders.", "r²SCAN puts the filled 5f levels of protactinium too high and the empty ones too low, so the real gap may be much wider than r²SCAN's.", "r²SCAN+rVV10 can choose the wrong magnetic order, or give one to a crystal that really has none."], "caution": "The crystal's structure or ground state is in some doubt; see the notes after the results.", "structure": {"cell": {"a": 6.814, "b": 4.073, "c": 7.964, "beta": 107.34}, "sites": [["Rb", "1a", 0, 0, 0], ["Rb", "1e", 0.5, 0.5, 0], ["Mg", "1f", 0, 0.5, 0.5], ["Pa", "1g", 0.5, 0, 0.5], ["S", "2m", 0.2262, 0, 0.6864], ["S", "2n", 0.264, 0.5, 0.3052]], "relaxed_in": "r²SCAN+rVV10", "starting_structure": "a calculated one from the Alexandria database"}, "values": {"mean_charges_e": {"Rb": 0.79, "Mg": 1.71, "Pa": 2.24, "S": -1.39}, "charges_of_unlike_sites_e": {"S1": -1.43, "S2": -1.35}, "mean_basin_volumes_Å3": {"Rb": 26.9, "Mg": 6.3, "Pa": 20.3, "S": 32.6}}, "ground_state": {"method": "r²SCAN+rVV10", "program": "our DFT code", "energy_above_hull_meV_per_atom": null, "magnetic_order": "ferromagnetic", "kind_of_order_is_decided_in_this_method": false}, "notes_on_the_results": {"notes": ["The remaining notes are on the crystal's structure and ground state.", "The ground state's moments on protactinium are the spins alone, without the orbital moments that spin–orbit coupling brings. The real moments on protactinium, and their order, may be quite different, or they may vanish.", "The magnetic order is undecided, since the lowest states are too close to rank with confidence.", "The gap depends on the order: in r²SCAN+rVV10 and on the same k-points, another state, with opposed spins and no net moment, has a gap that is 0.20 eV wider.", "The f electrons can settle in several states here, and a plain start needn't reach the lowest. So after a first relaxation and search of the magnetic orders, our DFT code searched for it, on coarse settings and with no symmetry imposed. The r²SCAN+rVV10 structure and order were then found again, starting from that search's orbitals. A lower state may still exist, as in a larger cell. The crystal isn't compared with competing phases, since their orbitals weren't searched in that way. The ground state wasn't run with spin–orbit coupling, since such a run can't be started from chosen orbitals here."]}, "run_times": {"this_property": ["Our DFT code, r²SCAN+rVV10 single point with Bader charges (8 atoms, 240 k-points, spin-polarised): 3.0 min on 4 vCPUs (Intel Xeon)."]}}